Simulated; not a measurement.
{"formula": "Li3Mg2PaSe6", "space_group": "C2/m", "property": "band gap", "method": {"name": "HSE06, without phonons or spin–orbit coupling, but for the values that name the coupling", "program": "dft", "known_error": "In our three tests on gaps that end in an empty f level, HSE06 without spin–orbit coupling lay 0 to 1.1 eV above the measured optical gap."}, "notes": ["The change that spin–orbit coupling makes to the gap is from HSE06 made self-consistent with it.", "Coordinates of k are in the reciprocal axes of the conventional cell.", "The remaining notes are on the crystal's structure and ground state.", "Few compounds of Pa have been made, so a missing competing phase is likelier than usual."], "values": {"band_gap_eV": 2.73, "gap_type": "indirect", "valence_top_at": "zone-boundary point k = (0, 1, 0)", "conduction_bottom_at": "zone-boundary point k = (0, 1, 0.5)", "least_direct_gap_eV": 2.81, "least_direct_gap_at": "zone-boundary point k = (0, 1, 0)", "band_gap_with_spin_orbit_eV": 2.61, "least_direct_gap_with_spin_orbit_eV": 2.64}, "structure": {"cell": {"a": 6.782, "b": 11.745, "c": 6.838, "beta": 109.27}, "sites": [["Li", "2a", 0, 0, 0], ["Li", "4g", 0, 0.3351, 0], ["Mg", "4h", 0, 0.1669, 0.5], ["Pa", "2d", 0, 0.5, 0.5], ["Se", "4i", 0.2457, 0, 0.7445], ["Se", "8j", 0.2494, 0.3322, 0.746]], "relaxed_in": "r²SCAN", "starting_structure": "a calculated one from the Alexandria database"}, "ground_state": {"method": "r²SCAN", "program": "dft", "energy_above_hull_meV_per_atom": 0, "band_gap_eV": 1.8, "band_gap_with_spin_orbit_eV": 1.68, "magnetic_order": "none"}, "run_times": {"this_property": ["HSE06 single point with band energies, 2 runs (12 atoms): 37 s (20 k-points, bands at 2 k-points) and 2.6 min (36 k-points, bands at 9 k-points) on 16 vCPUs.", "HSE06+SOC single point with band energies (12 atoms, 20 k-points, bands at 2 k-points): 6.1 min on 16 vCPUs (Intel Xeon).", "Together these used 2.5 vCPU-hours."]}}